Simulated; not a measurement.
{"formula": "C14H11N5", "space_group": "P-1", "property": "refractive index and optical absorption", "method": {"name": "r²SCAN+rVV10 by independent particles, moved to HSE06's gap, without excitons, local fields, phonons or spin–orbit coupling", "program": "dft", "known_error": "In our tests on three crystals of molecules or rare-gas atoms the refractive index was 6 to 9% too high, partly because their relaxed cells are denser than the measured ones."}, "notes": ["Local fields, which are strong in a molecule or a molecular ion, would lower the index most along its bonds, and can halve the birefringence.", "The onsets rest on HSE06's gap, which is too narrow in such crystals, and leave out excitons, which lower a real edge and so take back much of that error, or reverse it. In our two tests, that gap lay 0.3 and 0.4 eV above the measured edge of absorption.", "Coordinates of k are in the reciprocal axes of the conventional cell.", "The remaining notes are on the crystal's structure and ground state.", "In a crystal of molecules, the gap in r²SCAN+rVV10 was typically 35 to 45% narrower than by G₀W₀ in our tests."], "structure": {"cell": {"a": 7.842, "b": 8.433, "c": 9.457, "alpha": 107.97, "beta": 105.88, "gamma": 94.15}, "sites": [["C", "2i", 0.0426, 0.4356, 0.2625], ["C", "2i", 0.0544, 0.3045, 0.1357], ["C", "2i", 0.055, 0.8762, 0.1445], ["C", "2i", 0.0728, 0.7388, 0.012], ["C", "2i", 0.0966, 0.4719, 0.755], ["C", "2i", 0.1042, 0.9545, 0.7018], ["C", "2i", 0.1105, 0.0796, 0.8435], ["C", "2i", 0.1919, 0.0811, 0.3881], ["C", "2i", 0.214, 0.6441, 0.0291], ["C", "2i", 0.2246, 0.512, 0.9006], ["C", "2i", 0.347, 0.6686, 0.1745], ["C", "2i", 0.3472, 0.832, 0.5937], ["C", "2i", 0.3802, 0.0505, 0.8551], ["C", "2i", 0.4341, 0.6956, 0.6448], ["H", "2i", 0.1049, 0.368, 0.6564], ["H", "2i", 0.1433, 0.4648, 0.3757], ["H", "2i", 0.164, 0.234, 0.1498], ["H", "2i", 0.2334, 0.7791, 0.4868], ["H", "2i", 0.3168, 0.1476, 0.4795], ["H", "2i", 0.3317, 0.4389, 0.9167], ["H", "2i", 0.3355, 0.604, 0.6534], ["H", "2i", 0.4432, 0.9147, 0.5722], ["H", "2i", 0.4968, 0.6293, 0.5593], ["H", "2i", 0.4631, 0.2504, 0.2409], ["H", "2i", 0.475, 0.9381, 0.1087], ["N", "2i", 0.0422, 0.1288, 0.4158], ["N", "2i", 0.205, 0.9611, 0.2624], ["N", "2i", 0.2789, 0.9392, 0.7121], ["N", "2i", 0.2865, 0.1371, 0.9382], ["N", "2i", 0.4622, 0.6732, 0.2836]], "relaxed_in": "r²SCAN+rVV10", "starting_structure": "a measured one from the Crystallography Open Database"}, "values": {"refractive_index_at_long_wavelengths": 1.87, "electronic_permittivity": 3.49, "refractive_index_at_589_nm": 1.95, "refractive_index_at_589_nm_by_polarisation": {"at 33° from b": 1.57, "at 51° from c": 2.09, "at 37° from a": 2.13}, "birefringence_at_long_wavelengths": 0.458, "birefringence_at_589_nm": 0.556, "abbe_number": 14, "onset_of_direct_absorption_at_1_per_μm_eV": 3.75, "onset_above_band_gap_eV": 0.06, "onset_of_direct_absorption_at_10_per_μm_eV": 3.75, "direct_absorption_at_589_nm_per_μm": 0, "efficiency_of_an_ideal_solar_cell_0.5_μm_thick_by_direct_absorption_percent": 0.4}, "ground_state": {"method": "r²SCAN+rVV10", "program": "dft", "energy_above_hull_meV_per_atom": 215, "magnetic_order": "none"}, "notes_on_the_results": {"notes": ["Every transition is moved up by 0.67 eV, which makes the least direct gap 3.75 eV, as in HSE06. The band gap in HSE06 is 3.69 eV, and without phonons nothing is absorbed between the two.", "The transition across r²SCAN+rVV10's least direct gap, at a point near k = (0.36, −0.53, 0.21), is allowed: its Kane energy 2|p|²/m is 1.58 eV, as a mean over polarisations.", "Some polarisation reaches 1 per μm at 3.75 eV, and at 3.98 eV all of them do, a spread of 0.23 eV. The first polarisation lies at 39° from a and the last at 55° from a, 82° apart.", "Up to 11 eV, the mean ε₂, smoothed by 0.1 eV, has 6 peaks, of which the lowest in energy and the most prominent are 3.7 at 3.9 eV, 3.4 at 4.6 eV, 4.4 at 5.6 eV and 3.4 at 6.6 eV.", "The remaining notes are on the crystal's structure and ground state.", "Its volume ends 5% smaller than in the measured structure from which it began. The calculation leaves out thermal and zero-point expansion."]}, "run_times": {"this_property": ["HSE06 single point with band energies (60 atoms, 12 k-points, bands at 8 k-points): 28 s on 16 vCPUs (AMD EPYC).", "r²SCAN+rVV10 single point with independent-particle optics (60 atoms, 36 k-points, 232 bands, k·p interpolation between the k-points): 42 s on 16 vCPUs (AMD EPYC).", "r²SCAN+rVV10 single point with independent-particle optics (60 atoms, 36 k-points, 1 k-point for the optics, 83 empty bands): 40 s on 16 vCPUs (Intel Xeon).", "Together these used 29 vCPU-minutes."]}}